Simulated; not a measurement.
{"formula": "NaSbS2", "space_group": "C2/c", "property": "an insulator's gap by GW with its levels iterated, and r²SCAN's screening held", "method": {"name": "evGW₀, starting from the crystal as relaxed in r²SCAN", "program": "VASP 6.6.1; our DFT code", "as_run": ["evGW₀, by VASP on top of our DFT code's G₀W₀, on the structure that r²SCAN relaxed in our DFT code, without spin–orbit coupling or phonons. The levels in G are iterated, while the orbitals and the screening stay r²SCAN's."], "by_quantity": ["band gap, least direct gap: evGW₀"], "in_general": "The quasiparticle levels are put back into the Green's function until they reproduce themselves, while the orbitals and the screening stay r²SCAN's. That suits s and p semiconductors, and fails where r²SCAN's bands are poor. Spin–orbit coupling and phonons are left out. On nine simple solids it missed measured gaps, with phonons' effect removed, by 0.1 eV on average and 0.4 at worst. Our DFT code calculates the first step and VASP the further cycles. Our own scripts extrapolate the first step in plane waves and k-points, add the cycles' change, and interpolate onto denser bands.", "caveats": ["It was published in P-1, but has C2/c within 0.1 Å."]}, "notes": ["evGW₀, by VASP on top of our DFT code's G₀W₀, on the structure that r²SCAN relaxed in our DFT code, without spin–orbit coupling or phonons. The levels in G are iterated, while the orbitals and the screening stay r²SCAN's."], "structure": {"cell": {"a": 8.285, "b": 8.328, "c": 6.863, "beta": 124.58}, "sites": [["Na", "4e", 0, 0.1343, 0.25], ["Sb", "4e", 0, 0.6015, 0.25], ["S", "8f", 0.2213, 0.4114, 0.2407]], "relaxed_in": "r²SCAN", "starting_structure": "a measured one from the Crystallography Open Database"}, "values": {"band_gap_by_evGW₀_in_eV": 2.1, "least_direct_gap_by_evGW₀_in_eV": 2.1}, "notes_on_the_results": {"notes": ["Band gap by evGW₀: 2.10 eV, direct, at the zone-boundary point k = (0, 1, 0). Other k-points, in another valley or along a flat band, lie so near an edge in energy that whether the gap is direct is too close to tell. Taken at face value, the conduction band is 0.01 eV higher at a point near k = (0.95, 0, −0.54) than at the zone-boundary point k = (0, 1, 0). Here k is in the reciprocal axes of the conventional cell.", "Between the two edge states r²SCAN gives a gap of 1.25 eV, one step of GW from it gives 1.99 and evGW₀ gives 2.10.", "One step keeps only the share Z of the correction, 0.76 at the top and 0.78 at the bottom, and iterating the levels restores part of the rest.", "Convergence: the first step is our DFT code's, extrapolated in its k-mesh and basis, with a remainder that is fitted to higher cutoffs in small cells. What the cycles add to it is VASP's, on 16 k-points with the screening cut off at 100 eV. The numerical error is about ±0.08 eV, its largest part from the first step's extrapolations.", "Spin–orbit coupling narrows r²SCAN's gap by 0.05 eV, which isn't included."], "on_the_method": {"caveats": ["The numerical error is about ±0.08 eV, its largest part from the first step's extrapolations."], "uncertainty_of_the_calculation": {"band gap": "0.08 eV"}}}, "run_times": {"this_calculation": ["Our DFT code, G₀W₀@r²SCAN quasiparticle energies with their ground state, 3 runs (8 atoms): from 20 s (36 k-points, 479 bands, 100 eV screening cutoff) to 36 s (72 k-points, 479 bands, 100 eV screening cutoff) on 16 vCPUs (AMD EPYC), summing to 83 s.", "Our DFT code, G₀W₀@r²SCAN quasiparticle energies with their ground state, 3 runs (8 atoms, 4 k-points): from 13 s (479 bands, 100 eV screening cutoff) to 25 s (980 bands, 165 eV screening cutoff) on 4 vCPUs (AMD EPYC), summing to 55 s.", "Our DFT code, r²SCAN single point with band energies, 3 runs (8 atoms, 4×4×4 k-mesh): from 10 s (bands at 1 k-point) to 19 s (bands at 49 k-points) on 4 vCPUs (Intel Xeon), summing to 43 s.", "Our DFT code, r²SCAN+SOC single point with band energies (8 atoms, 4×4×4 k-mesh, with a search for the band edges over many further k-points): 23 s on 16 vCPUs (AMD EPYC)."]}}